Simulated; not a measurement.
{"formula": "SrTiO3", "space_group": "I4/mcm", "property": "Seebeck coefficient against doping and temperature", "of": {"carriers": "holes"}, "method": {"name": "Boltzmann equation at a constant relaxation time, on r²SCAN's bands with spin–orbit coupling", "program": "The DFT code and BoltzTraP2 26.3.1"}, "notes": ["BoltzTraP2 interpolated the bands from 220 k-points that symmetry leaves distinct, and misses further points near the edges by about 1 meV.", "Each mass is that of one parabolic band with as many holes and the same conductivity or Seebeck coefficient.", "The values without an axis are for grains of all orientations side by side.", "While one sign of carrier conducts, the coefficient depends on how the relaxation time changes with energy, and not on its length. The second set of values has scattering in proportion to the density of states, which in doped crystals missed measurements by more, nearly always falling short, and sometimes had the wrong sign.", "Doping only moves the Fermi level in the static crystal's bands, which is crude at 10²¹ per cm³. Phonon drag and polarons are left out, and whether the crystal can be so doped or so heated isn't calculated.", "The remaining notes are on the crystal's structure and ground state.", "The gap in r²SCAN is typically 20 to 30% too narrow, by our tests."], "caution": "Some of these results are doubtful; see the notes after them.", "structure": {"cell": {"a": 5.518, "c": 7.827}, "sites": [["Sr", "4b", 0, 0.5, 0.25], ["Ti", "4c", 0, 0, 0], ["O", "4a", 0, 0, 0.25], ["O", "8h", 0.2333, 0.7333, 0]], "relaxed_in": "r²SCAN", "starting_structure": "a calculated one from the Open Quantum Materials Database"}, "values": {"net_doping_per_cm3": [1e+18, 1e+19, 1e+20, 1e+21], "seebeck_coefficient_microvolt_per_K": {"300 K": [717, 519, 324, 152], "600 K": [808, 610, 412, 220], "900 K": [849, 650, 452, 255]}, "seebeck_coefficient_with_scattering_by_density_of_states_microvolt_per_K": {"300 K": [639, 442, 251, 109], "600 K": [765, 567, 371, 193], "900 K": [822, 624, 426, 235]}, "seebeck_coefficient_by_axis_microvolt_per_K": {"a": {"300 K": [736, 538, 343, 166], "600 K": [822, 623, 426, 230], "900 K": [857, 659, 461, 262]}, "c": {"300 K": [698, 500, 305, 133], "600 K": [790, 592, 395, 204], "900 K": [835, 637, 439, 244]}}, "conductivity_over_relaxation_time_1e18_per_ohm_m_s": {"300 K": [0.015, 0.15, 1.5, 15], "600 K": [0.014, 0.14, 1.4, 14], "900 K": [0.014, 0.14, 1.4, 14]}, "conductivity_over_relaxation_time_by_axis_1e18_per_ohm_m_s": {"a": {"300 K": [0.012, 0.12, 1.2, 12], "600 K": [0.012, 0.12, 1.2, 13], "900 K": [0.013, 0.13, 1.3, 13]}, "c": {"300 K": [0.023, 0.23, 2.2, 19], "600 K": [0.018, 0.18, 1.8, 17], "900 K": [0.016, 0.16, 1.6, 16]}}, "fermi_level_below_the_valence_band_top_eV": {"300 K": [-0.14, -0.08, -0.02, 0.06], "600 K": [-0.35, -0.23, -0.11, 0.02], "900 K": [-0.58, -0.4, -0.22, -0.03]}, "conductivity_mass_in_electron_masses": {"300 K": [1.8, 1.8, 1.9, 1.9], "600 K": [2.0, 2.0, 2.0, 2.0], "900 K": [2.0, 2.0, 2.0, 2.0]}, "seebeck_mass_in_electron_masses": {"300 K": [5.7, 5.7, 5.7, 6.2], "600 K": [5.7, 5.7, 5.7, 5.7], "900 K": [5.2, 5.2, 5.2, 5.1]}, "highest_power_factor_over_relaxation_time_1e10_W_per_m_K2_s": {"300 K": 33, "600 K": 69, "900 K": 90}, "doping_at_that_power_factor_per_cm3": {"300 K": 1e+21, "600 K": 1e+21, "900 K": 1e+21}, "seebeck_coefficient_at_that_power_factor_microvolt_per_K": {"300 K": 152, "600 K": 220, "900 K": 255}, "gap_of_these_bands_eV": 2.29}, "ground_state": {"method": "r²SCAN", "program": "dft", "energy_above_hull_meV_per_atom": 0, "magnetic_order": "none"}, "notes_on_the_results": {"notes": ["The bands have a gap of 2.29 eV, against a gap of 2.31 eV without spin–orbit coupling.", "Within 0.3 eV of their top, the valence bands have maxima at Γ (one valley, shared by 2 bands) and at Γ (one valley, 0.07 eV lower).", "The highest power factor is sought among the dopings of 10¹⁷ to 10²¹ per cm³ that give the coefficient the carriers' own sign, and leave the Fermi level within 0.5 eV of the gap. At 300, 600 and 900 K it is still rising at one of those limits.", "The remaining notes are on the crystal's structure and ground state.", "The crystal's relaxation began in space group Cmcm with 20 atoms in the primitive cell, and ended within 0.03 Å of the higher symmetry of space group I4/mcm."], "on_the_method": {"known_error": "In our only tests with gaps over 1 eV in r²SCAN, on three oxides and TiCoSb, whose gaps reach 2.2 eV, it fell short of all 14 measured coefficients, typically by a third."}}, "run_times": {"this_property": ["r²SCAN+SOC single point with band energies, 3 runs (10 atoms, 75 k-points): from 10 s (bands at 40 k-points) to 24 s (bands at 115 k-points) on 16 vCPUs (AMD EPYC), summing to 51 s.", "BoltzTraP2, band interpolation and Boltzmann transport (10 atoms, 12 bands, 220 irreducible k-points): 9 s on 4 vCPUs (Intel Xeon).", "BoltzTraP2, band interpolation and search for valleys (10 atoms, 12 bands, 220 irreducible k-points): 4 s on 4 vCPUs (Intel Xeon).", "Together these used 14 vCPU-minutes."]}}